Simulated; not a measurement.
{"formula": "LiSrAl3N4", "space_group": "P-1", "property": "electric field gradients and quadrupole couplings", "method": {"name": "r²SCAN", "program": "dft", "known_error": "In our tests on 74 crystals, 83 quadrupole couplings of various elements lay typically 10% from the measured ones, and within 25% four times in five, though small ones can be far off."}, "notes": ["The gradients are for atoms at rest. Vzz is the tensor's principal value of largest size. A coupling is the size of eQVzz/h, for the isotope's tabulated quadrupole moment Q (Stone, IAEA, INDC(NDS)-0833, 2021). A site's number counts its element's sites in the structure's order.", "The remaining notes are on the crystal's structure and ground state.", "The gap in r²SCAN is typically 20 to 30% too narrow, by our tests."], "caution": "Some of these results are doubtful; see the notes after them.", "structure": {"cell": {"a": 5.838, "b": 7.473, "c": 9.917, "alpha": 83.63, "beta": 76.83, "gamma": 79.59}, "sites": [["Li", "2i", 0.0313, 0.1738, 0.3881], ["Li", "2i", 0.2897, 0.3203, 0.8552], ["Sr", "2i", 0.4762, 0.1159, 0.1283], ["Sr", "2i", 0.4957, 0.366, 0.3727], ["Al", "2i", 0.031, 0.939, 0.1244], ["Al", "2i", 0.0524, 0.4543, 0.6232], ["Al", "2i", 0.0635, 0.7035, 0.8669], ["Al", "2i", 0.3216, 0.057, 0.6003], ["Al", "2i", 0.325, 0.5597, 0.1019], ["Al", "2i", 0.3318, 0.7915, 0.3525], ["N", "2i", 0.1144, 0.4171, 0.2202], ["N", "2i", 0.1263, 0.145, 0.9957], ["N", "2i", 0.1507, 0.6324, 0.4716], ["N", "2i", 0.1589, 0.9093, 0.7387], ["N", "2i", 0.3018, 0.7908, 0.1674], ["N", "2i", 0.331, 0.2952, 0.6438], ["N", "2i", 0.3373, 0.0228, 0.4117], ["N", "2i", 0.3488, 0.5686, 0.9075]], "relaxed_in": "r²SCAN", "starting_structure": "a calculated one from the Materials Project"}, "values": {"sites": {"Li1": {"Vzz_1e21_V_per_m2": 0.28, "asymmetry": 0.22, "isotope": "7Li", "quadrupole_coupling_size_MHz": 0.269, "highest_NQR_line_MHz": 0.136}, "Li2": {"Vzz_1e21_V_per_m2": 0.26, "asymmetry": 0.26, "isotope": "7Li", "quadrupole_coupling_size_MHz": 0.253, "highest_NQR_line_MHz": 0.128}, "Sr1": {"Vzz_1e21_V_per_m2": 7.47, "asymmetry": 0.51, "isotope": "87Sr", "quadrupole_coupling_size_MHz": 55.1, "highest_NQR_line_MHz": 8.99}, "Sr2": {"Vzz_1e21_V_per_m2": 5.49, "asymmetry": 0.94, "isotope": "87Sr", "quadrupole_coupling_size_MHz": 40.5, "highest_NQR_line_MHz": 6.24}, "Al1": {"Vzz_1e21_V_per_m2": 2.88, "asymmetry": 0.22, "Vzz_axis": "at 88° to its shortest bond (to N)", "isotope": "27Al", "quadrupole_coupling_size_MHz": 10.2, "highest_NQR_line_MHz": 3.03}, "Al2": {"Vzz_1e21_V_per_m2": 2.47, "asymmetry": 0.3, "Vzz_axis": "at 80° to its shortest bond (to N)", "isotope": "27Al", "quadrupole_coupling_size_MHz": 8.76, "highest_NQR_line_MHz": 2.58}, "Al3": {"Vzz_1e21_V_per_m2": 2.63, "asymmetry": 0.04, "Vzz_axis": "at 73° to its shortest bond (to N)", "isotope": "27Al", "quadrupole_coupling_size_MHz": 9.31, "highest_NQR_line_MHz": 2.79}, "Al4": {"Vzz_1e21_V_per_m2": 2.7, "asymmetry": 0.24, "Vzz_axis": "at 87° to its shortest bond (to N)", "isotope": "27Al", "quadrupole_coupling_size_MHz": 9.57, "highest_NQR_line_MHz": 2.84}, "Al5": {"Vzz_1e21_V_per_m2": 2.39, "asymmetry": 0.22, "Vzz_axis": "at 81° to its shortest bond (to N)", "isotope": "27Al", "quadrupole_coupling_size_MHz": 8.46, "highest_NQR_line_MHz": 2.51}, "Al6": {"Vzz_1e21_V_per_m2": 2.6, "asymmetry": 0.11, "Vzz_axis": "at 80° to its shortest bond (to N)", "isotope": "27Al", "quadrupole_coupling_size_MHz": 9.21, "highest_NQR_line_MHz": 2.76}, "N1": {"Vzz_1e21_V_per_m2": -0.58, "asymmetry": 0.57, "isotope": "14N", "quadrupole_coupling_size_MHz": 0.286, "highest_NQR_line_MHz": 0.255}, "N2": {"Vzz_1e21_V_per_m2": -1.38, "asymmetry": 0.46, "isotope": "14N", "quadrupole_coupling_size_MHz": 0.681, "highest_NQR_line_MHz": 0.588}, "N3": {"Vzz_1e21_V_per_m2": -1.0, "asymmetry": 0.5, "isotope": "14N", "quadrupole_coupling_size_MHz": 0.496, "highest_NQR_line_MHz": 0.434}, "N4": {"Vzz_1e21_V_per_m2": 1.31, "asymmetry": 0.62, "isotope": "14N", "quadrupole_coupling_size_MHz": 0.647, "highest_NQR_line_MHz": 0.585}, "N5": {"Vzz_1e21_V_per_m2": -0.5, "asymmetry": 0.3, "isotope": "14N", "quadrupole_coupling_size_MHz": 0.247, "highest_NQR_line_MHz": 0.203}, "N6": {"Vzz_1e21_V_per_m2": 1.34, "asymmetry": 0.87, "isotope": "14N", "quadrupole_coupling_size_MHz": 0.664, "highest_NQR_line_MHz": 0.643}, "N7": {"Vzz_1e21_V_per_m2": -1.56, "asymmetry": 0.23, "isotope": "14N", "quadrupole_coupling_size_MHz": 0.769, "highest_NQR_line_MHz": 0.621}, "N8": {"Vzz_1e21_V_per_m2": -1.33, "asymmetry": 0.98, "isotope": "14N", "quadrupole_coupling_size_MHz": 0.659, "highest_NQR_line_MHz": 0.656}}}, "ground_state": {"method": "r²SCAN", "program": "dft", "energy_above_hull_meV_per_atom": 0, "magnetic_order": "none"}, "notes_on_the_results": {"notes": ["By Löwdin's projections, Al1's p orbital along the axis of Vzz holds 0.45 electrons, and the two across it 0.49 each on average; Al3's p orbital along the axis of Vzz holds 0.45 electrons, and the two across it 0.50 each on average; Al4's p orbital along the axis of Vzz holds 0.45 electrons, and the two across it 0.50 each on average. These counts move charge from anions to cations, so they compare only between sites with like neighbours, and to about 0.03 electron. In our tests an imbalance of under 0.2 electron followed the gradient poorly.", "Where the asymmetry is near 1, Vzz's sign and axis say little."]}, "run_times": {"this_property": ["r²SCAN single point with electric field gradients (36 atoms, 100 k-points): 15 s on 16 vCPUs (AMD EPYC).", "r²SCAN single point (36 atoms, 100 k-points): 23 s on 16 vCPUs (AMD EPYC).", "Together these used 10 vCPU-minutes."]}}